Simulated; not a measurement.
{"formula": "VSe2", "space_group": "P-3m1", "property": "a calculation that gave no result", "of": {"calculation": "a search for hops in a learned potential", "settings": {"ion": "Se", "by": "interstitial"}}, "method": {"name": "a search for hops in a learned potential, for the crystal as relaxed in r²SCAN+rVV10", "program": "UPET 0.3.1, and the DFT code"}, "notes": ["The remaining notes are on the crystal's structure and ground state.", "Without a U, r²SCAN+rVV10 can turn an insulating sulfide or selenide with moments into a metal, as r²SCAN did GaV₄S₈ in our tests, though most such metals had no gap in HSE06 either.", "r²SCAN+rVV10 can give a metal moments that are too large, or that the real one lacks, and can choose the wrong order."], "caution": "The crystal's structure or ground state is in some doubt; see the notes after the results.", "structure": {"cell": {"a": 3.407, "c": 6.127}, "sites": [["V", "1a", 0, 0, 0], ["Se", "2d", "1/3", "2/3", 0.2498]], "relaxed_in": "r²SCAN+rVV10", "starting_structure": "a calculated one from the Materials Project"}, "ground_state": {"method": "r²SCAN+rVV10", "program": "dft", "energy_above_hull_meV_per_atom": 11, "magnetic_order": "ferromagnetic", "kind_of_order_is_decided_in_this_method": false}, "notes_on_the_results": {"notes": ["No barrier is given for interstitial Se, since the search in the learned potential failed to reach the saddle of a hop that may decide the barrier. So DFT had no sound path to calculate. The search ran in the learned potential PET-OMat, in a supercell of 54 atoms that repeats every 10.2 Å, with the crystal's lattice held. The interstitial and its saddles were then relaxed again in a cell of 324 atoms (17.7 Å), whose energies are given. The interstitial can rest in several forms. Form A is at (0.25, 0.12, 0.47), with 2 V at 3.23 to 3.61 Å, 3 Se at 2.56 Å and 3 more Se at 3.07 to 3.16 Å. Form B, which is 0.49 eV higher, is a pair of Se atoms 2.44 Å apart that share one Se site. Energies are counted from the interstitial's lowest form. The interstitial's lowest hops are one from form A to form A, of 1.27 Å in the ab plane, with its saddle at 0.01 eV; one from form A to form A, of 0.85 Å, at 0.01 eV; one from form A to form A, of 2.23 Å, at 0.33 eV; one from form A to form B, in which 2 atoms move together, by 1.42 and 1.23 Å, at 0.62 eV; one from form B to form B, in which 3 atoms move, but not in step, by 3.00, 1.23 and 1.23 Å, at 0.65 eV (0.90 in the smaller cell). Of 40 candidate hops, 8 were followed to a saddle. As the potential relaxes them, without DFT, the hops that it followed to a saddle cross the crystal in the ab plane at 0.33 eV, which is at best an upper limit. That figure doesn't count as a value. Halfway along, and roughly relaxed by the potential in the smaller cell, one hop whose saddle wasn't reached lies at 0.31 eV. The search broke down there, so that is no result. Every barrier, place, length and energy here, but the perfect crystal's, comes from structures that the learned potential relaxed and DFT didn't. Fixed settings of the search for hops, unless a run says otherwise: BFGS relaxes the defect's forms to 0.015 eV/Å or for 150 steps, whichever comes first. Each hop is first relaxed halfway along, in up to 5 of the roomiest ways past the atoms in between. Only hops that may bear on a barrier, and a few more, get a band, by one of those ways. Another way gets one only if its middle lies below that band's top, so a lower way can be missed. A band starts with 5 to 9 images between its ends, and has springs of 1 eV/Å² and the improved tangent. FIRE moves it to 0.3 eV/Å or for 25 steps, and then, with its top image climbing and looser limits for the others, to 0.04 eV/Å or for 80 steps. A band that passes a resting place is split there. A top image that hasn't settled is then moved on its own, by BFGS. A hop is given up if its ends relax to other places, if over 0.12 eV/Å is left on its top image, or if an atom jumps over 2.2 Å between images. In a larger cell BFGS relaxes each form and saddle to 0.01 eV/Å or for 110 steps, with a saddle kept from moving along its unstable mode, or along its band if none is found. It counts as lost there if its fastest atom's distance to one of its 4 nearest neighbours changes by over 0.3 Å. Any band still running 120 minutes into the search is stopped, and so is any relaxation at 180 minutes. Fixed settings of the denser bands in PET-OMat: up to 12 hops that still have no saddle, and may decide the easiest path or the barrier that was asked for, get such bands from two starts, and keep the lower. Those have 7 to 35 images between their ends, whatever number the run has set, and springs of 5 eV/Å². FIRE moves them whole for up to 250 steps, and only then do their top images climb, by BFGS. They are given up 220 minutes into the search, and in this potential the search's other two limits on time are 180 minutes longer than usual. Within one search, any second potential only recalculates the energies, with no atom moved, and its figures aren't given here.", "The remaining notes are on the crystal's structure and ground state.", "Another structure of this formula, one built by analogy with a form of TaSe₂, in space group R3m, lies 5 meV per atom below the crystal.", "The magnetic order is undecided, since the lowest states are too close to rank with confidence."]}, "run_times": {"this_calculation": ["The learned potential PET-OMat, relaxations and nudged elastic bands for an interstitial's hops, then single points of the smaller cell in MACE-MPA-0 (55 atoms, at least 8 paths, minima and saddles relaxed again with 325 atoms): 83 min on 16 vCPUs (AMD EPYC)."]}}